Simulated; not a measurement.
{"formula": "La3ONSe2", "space_group": "C2/m", "property": "lattice thermal conductivity", "of": {"temperature_K": 300}, "method": {"name": "the phonons' Boltzmann equation with three-phonon, four-phonon and isotope scattering, and wave-like tunnelling between branches, on forces from r²SCAN", "program": "The DFT code, phono3py 4.13 and FourPhonon 1.3, with our own scripts for the force constants", "known_error": "In our test of r²SCAN near 300 K on 44 crystals that are bonded in three dimensions, it lay typically 13% above single crystals' measured values and 50% above polycrystals', and one in ten was off by a factor of 2."}, "notes": ["The crystal is taken as perfectly ordered, and any mixing of its elements on one kind of site, as in a solid solution, would usually lower the conductivity, and greatly if their masses differ widely.", "The conductivity is a mean over directions, for the perfect lattice as it is at 0 K, whether or not that survives to this temperature.", "The force constants were fitted to the forces in 100 randomly displaced supercells, with Born charges found by perturbation theory with r²SCAN.", "The strongest bonds set the cubic forces' share, which says little of a loosely held atom.", "The carriers' medians are weighted by the heat that each mode carries, and that of the free path needn't be the product of the other two. These medians follow whichever modes still carry the heat, so more scattering can raise them.", "The carriers' speed along a direction is only its part that way, and the figures that name no direction are of the mean.", "Branches are counted from the lowest at each wavevector.", "The phonons' mesh has 630 wavevectors, and a listed mode's share of the heat is that of all its equivalent wavevectors together. The modes nearest Γ also stand for the longer waves that the mesh misses, so their shares, and those of the lowest frequencies, depend on the mesh.", "Tunnelling between branches is in the conductivity, and is left out of the shares of the heat and of the medians.", "An element's sites are numbered in the order in which the structure lists them.", "Wavevectors q are in the reciprocal axes of the conventional cell.", "The remaining notes are on the crystal's structure and ground state.", "The gap in r²SCAN is typically 20 to 30% too narrow, by our tests."], "values": {"conductivity_W_per_m_K": 2.6, "conductivity_by_axis_W_per_m_K": {"a": 2.2, "b": 3.8, "c": 1.8}, "principal_conductivities_W_per_m_K": [1.6, 2.4, 3.8], "isotopically_pure_conductivity_W_per_m_K": 2.6, "conductivity_in_100_nm_grains_W_per_m_K": 1.9, "conductivity_by_axis_within_one_100_nm_grain_W_per_m_K": {"a": 1.6, "b": 2.9, "c": 1.2}, "frequency_below_which_heat_is_carried_in_100_nm_grains_cm-1": {"50%": 64, "90%": 162}, "percent_of_heat_by_the_lowest_three_branches_in_100_nm_grains": 46, "lattice_thermal_diffusivity_mm2_per_s": 1.7, "isochoric_heat_capacity_MJ_per_m3_K": 1.55, "heat_carriers": {"median_free_path_nm": 22, "median_speed_km_per_s": 2.1, "median_lifetime_ps": 9.9, "percent_of_heat_capacity_that_carries_half_the_heat": 1.4}, "heat_carriers_along_the_best_direction": {"median_speed_km_per_s": 1.6, "median_lifetime_ps": 7.7, "percent_of_heat_capacity_that_carries_half_the_heat": 1.7}, "heat_carriers_along_the_worst_direction": {"median_speed_km_per_s": 1.3, "median_lifetime_ps": 13, "percent_of_heat_capacity_that_carries_half_the_heat": 0.54}, "frequency_below_which_heat_is_carried_cm-1": {"50%": 46, "90%": 128}, "percent_of_heat_by_frequency_cm-1": {"0 to 50": 54, "50 to 100": 30, "100 to 150": 8, "150 to 200": 3, "200 to 250": 0, "250 to 300": 0, "over 300": 5}, "percent_of_heat_by_branch": {"1": 18, "2": 23, "3": 18, "4": 4, "5": 4, "6": 3, "7 to 42": 30}, "modes_that_carry_the_most_heat": [{"branch": 2, "at": "q = (0, 1/15, 1/7)", "equivalent_wavevectors": 4, "frequency_cm-1": 17, "speed_km_per_s": 2.4, "lifetime_ps": 140, "percent_of_heat": 3.7}, {"branch": 3, "at": "q = (0, 0, 1/7)", "equivalent_wavevectors": 2, "frequency_cm-1": 20, "speed_km_per_s": 4.5, "lifetime_ps": 66, "percent_of_heat": 3.0}, {"branch": 3, "at": "q = (0, 1/15, 0)", "equivalent_wavevectors": 2, "frequency_cm-1": 24, "speed_km_per_s": 4.5, "lifetime_ps": 45, "percent_of_heat": 2.4}, {"branch": 1, "at": "q = (0, 1/15, 0)", "equivalent_wavevectors": 2, "frequency_cm-1": 12, "speed_km_per_s": 2.2, "lifetime_ps": 160, "percent_of_heat": 2.0}, {"branch": 1, "at": "q = (0, 1/15, 1/7)", "equivalent_wavevectors": 4, "frequency_cm-1": 13, "speed_km_per_s": 2.0, "lifetime_ps": 83, "percent_of_heat": 1.6}, {"branch": 2, "at": "q = (1/3, 0, −1/7)", "equivalent_wavevectors": 2, "frequency_cm-1": 17, "speed_km_per_s": 2.1, "lifetime_ps": 110, "percent_of_heat": 1.5}, {"branch": 3, "at": "q = (1/3, 0, 0)", "equivalent_wavevectors": 2, "frequency_cm-1": 31, "speed_km_per_s": 4.4, "lifetime_ps": 21, "percent_of_heat": 1.5}, {"branch": 3, "at": "q = (1/3, 1/15, 0)", "equivalent_wavevectors": 4, "frequency_cm-1": 38, "speed_km_per_s": 4.2, "lifetime_ps": 14, "percent_of_heat": 1.3}], "heat_capacity_weighted_anharmonic_linewidth_percent_of_frequency": 2.0, "cubic_forces_at_classical_thermal_displacements_percent_of_harmonic": 15, "four_phonon_percent_of_heat_carrying_phonons_scattering": 12, "tunnelling_percent_of_conductivity": 6}, "structure": {"cell": {"a": 16.218, "b": 4.165, "c": 10.097, "beta": 94.52}, "sites": [["La", "4i", 0.0327, 0, 0.2713], ["La", "4i", 0.2044, 0, 0.6738], ["La", "4i", 0.388, 0, 0.047], ["O", "4i", 0.4721, 0, 0.8539], ["N", "4i", 0.1047, 0, 0.8165], ["Se", "4i", 0.206, 0, 0.1553], ["Se", "4i", 0.3784, 0, 0.5126]], "relaxed_in": "r²SCAN", "starting_structure": "a calculated one, made by putting other elements into a structure from the Materials Project or the Crystallography Open Database and relaxing it with the learned potential PET-OMat"}, "ground_state": {"method": "r²SCAN", "program": "dft", "energy_above_hull_meV_per_atom": 6, "magnetic_order": "none"}, "notes_on_the_results": {"notes": ["The direction of the lowest principal value lies 24° from c.", "The conductivity would be 16% higher without four-phonon scattering, and 1% lower in the relaxation-time approximation.", "Our own correction for the longest sound waves, which phono3py's mesh samples poorly, gives 10% of the conductivity.", "The grains' walls are taken to scatter every phonon. The conductivity in grains includes 0.17 W/(m K) of tunnelling, which was calculated again with the walls' scattering added to the modes' widths. The values by axis within one grain include tunnelling.", "Tunnelling isn't calculated again for the mean values without four-phonon scattering and with one isotope of each element, but is held at 0.17 W/(m K).", "By the fitted force constants, the lowest optical mode at Γ is 52 cm⁻¹, with 63% of its kinetic energy on La (47% on La1 and 13% on La2) and 34% on Se (24% on Se2 and 10% on Se1); and the lowest mode of the waves that double the cell, at q = (0, 0, 1/2), is 14 cm⁻¹, moving the atoms mostly along a, with 72% of its kinetic energy on La (33% on La1 and 23% on La3) and 23% on Se (16% on Se1). Under 40 cm⁻¹ the fit can be off by tens of cm⁻¹, and can hide a weak instability. A mode can be low because its atoms are heavy, so these shares needn't show which atom is held most loosely.", "A separate calculation of its harmonic spectrum, by frozen waves, found no imaginary mode at its own wavevectors."]}, "run_times": {"this_property": ["Drawing of randomly displaced supercells: 1 s on 4 vCPUs (AMD EPYC).", "r²SCAN single point, 32 runs: from 19 s (42 atoms, 3 k-points) to 43 s (70 atoms, 2 k-points) on 4 vCPUs (AMD EPYC), summing to 18 min.", "r²SCAN single point, 72 runs: from 10 s (56 atoms, 4 k-points) to 33 s (70 atoms, 2×2×2 k-mesh) on 16 vCPUs, summing to 21 min.", "r²SCAN DFPT permittivity and Born charges with their ground state (14 atoms, 60 k-points, further k-points of its own for the field's response): 37 s on 16 vCPUs (AMD EPYC).", "phono3py and FourPhonon, phonon Boltzmann transport with three-phonon scattering and randomly sampled four-phonon processes, after a fit of force constants to given forces (14 atoms, 630 three-phonon q-points): 6.0 min on 16 vCPUs (AMD EPYC).", "Together these used 8.5 vCPU-hours."]}}